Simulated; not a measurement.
{"formula": "RbTmP4O12", "space_group": "P2_1/c", "property": "point defect", "of": {"defect": "F on O's site", "site": ["O", "4e", 0.3719, 0.0256, 0.3367]}, "method": {"name": "HSE06 supercell at one k-point, with the atoms held where r²SCAN left them after a search in PBEsol, and corrected for its size", "program": "VASP 6.6.1, with our DFT code for the band gap and the permittivities, and pydefect 0.10.1 for the correction"}, "notes": ["Only the nearest neighbours are listed, so longer bonds may be left out.", "The remaining notes are on the crystal's structure and ground state.", "Tm is calculated as trivalent, with its 4f electrons held in the core, so their moment and levels are left out. Its PAW file is pslibrary's, regenerated with an added f projector that was set by agreement with VASP.", "Tm's empty 4f level may really lie below the conduction band, and narrow the gap.", "The gap in r²SCAN is usually too narrow, unless a real 4f level lies inside it."], "caution": "Some of these results are doubtful; see the notes after them.", "values": {"host_band_gap_eV": 7.58, "stable_charges": [1, -1], "transition_levels": [{"charges": "+1/-1", "above_valence_band_eV": 4.78, "below_conduction_band_eV": 2.8}]}, "structure": {"cell": {"a": 10.199, "b": 8.793, "c": 12.685, "beta": 124.13}, "sites": [["Rb", "4e", 0.2331, 0.0629, 0.0428], ["Tm", "4e", 0.3158, 0.7278, 0.8176], ["P", "4e", 0.0248, 0.0241, 0.2802], ["P", "4e", 0.1985, 0.6128, 0.0247], ["P", "4e", 0.3272, 0.1708, 0.3685], ["P", "4e", 0.3906, 0.0919, 0.7424], ["O", "4e", 0.0364, 0.5508, 0.9011], ["O", "4e", 0.0737, 0.5868, 0.7191], ["O", "4e", 0.1349, 0.5933, 0.3016], ["O", "4e", 0.1555, 0.1571, 0.3455], ["O", "4e", 0.1634, 0.7146, 0.0997], ["O", "4e", 0.269, 0.0469, 0.5967], ["O", "4e", 0.2807, 0.2102, 0.756], ["O", "4e", 0.2973, 0.6727, 0.9818], ["O", "4e", 0.3719, 0.0256, 0.3367], ["O", "4e", 0.4249, 0.5427, 0.325], ["O", "4e", 0.4317, 0.2437, 0.4949], ["O", "4e", 0.4745, 0.6773, 0.7429]], "relaxed_in": "r²SCAN", "starting_structure": "a calculated one from the Materials Project"}, "ground_state": {"method": "r²SCAN", "program": "our DFT code", "energy_above_hull_meV_per_atom": 0, "magnetic_order_without_4f_moments": "none"}, "notes_on_the_results": {"notes": ["Charges from +1 to −1 were calculated, in a supercell of 72 atoms whose images lie 8.8 Å apart. There, at one mean-value k-point, away from Γ, VASP relaxed 13 defect structures with PBEsol, and then, with r²SCAN, the best at each charge that the defect held. A relaxation stops, often at its first step in the second functional, once it is predicted to gain under 4 meV more in the first or 8 meV in the second, and that gain is counted. One that runs out of steps may have up to 50 meV left. The size correction (after Kumagai and Oba) uses a static permittivity of 6.1 to 7.3 by axis. Of three sites it is on the one that is lowest at a charge of +1, by 0.15 and 1.42 eV in PBEsol. Its other charges were started only there, and on another site its levels may differ. Of the twelve sites that O has, only three were calculated.", "VASP then ran HSE06 on three of the defect's structures and on the perfect cell, with the atoms held. Those are the states that were stable in r²SCAN or might become so, and the hybrid hasn't tested any other charge. The valence-band top is the perfect cell's highest level, moved by r²SCAN's step from its k-point to the true top, and the gap of 7.6 eV is HSE06's by our DFT code. The 4f electrons of Tm are held in the core, so any band edge, level or trapping that they would bring is left out.", "As the Fermi level rises through the gap, the defect's charge goes from +1 to −1. (+1/−1) lies 4.78 eV above the valence-band top and 2.80 eV below the conduction-band bottom. It takes more than one electron at once (negative U), and there the charge 0 lies 0.76 eV higher.", "Counting from the valence-band top, the study from r²SCAN's energies, in the same gap, has (+1/−1) at 4.72 eV.", "At a charge of +1, it has 1 P at 1.56 Å, where O had 1 P at 1.49 Å and 1 Tm at 2.28 Å (of which 1 Tm is now 2.62 Å away), and lies 0.3 Å off the site. At a charge of −1, it has 1 Tm at 2.04 Å and 1 Rb at 2.51 Å, where O had 1 P at 1.49 Å and 1 Tm at 2.28 Å (of which 1 P is now 2.57 Å away), and lies 1.4 Å off the site.", "HSE06 often makes so wide a gap too narrow, by a few tenths of an eV or, in the widest, by over 2 eV, so levels may lie further from one edge or both than is given, and one just inside the true gap may be missed."], "on_the_method": {"known_error": "Twenty donors' levels were 0.13 eV from measured ones on average, but the eight deeper than 0.1 eV were 0.3 off and the worst 1.2."}}, "run_times": {"this_property": ["Our DFT code, r²SCAN single point (72 atoms, 18 k-points): 15 s on 16 vCPUs (AMD EPYC).", "Our DFT code, HSE06 single point with band energies (72 atoms, 8 k-points, bands at 1 k-point): 6.5 min on 32 vCPUs (Intel Xeon).", "Our DFT code, r²SCAN single point with band energies (72 atoms, 24 k-points, bands at 4 k-points): 28 s on 16 vCPUs (Intel Xeon).", "Our DFT code, r²SCAN DFPT Γ-point phonons, permittivity and Born charges with their ground state (72 atoms, 18 k-points): 2.2 h on 16 vCPUs (AMD EPYC).", "pydefect, finite-size charge corrections, 14 runs: 2 to 5 s each on 4 vCPUs, summing to 49 s.", "Its runs, timed or not, include those on the perfect crystal, and the semilocal search for the defect's structures."]}}